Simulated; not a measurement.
{"formula": "C24H26N4", "space_group": "P-1", "property": "spin–orbit splittings at the band edges", "method": {"name": "r²SCAN with spin–orbit coupling", "program": "dft", "known_error": "In our tests on 11 semiconductors with no atom heavier than tellurium, r²SCAN's split-off energies were typically 5% under the measured ones (in Carrier and Wei, arXiv:cond-mat/0403409), while its gaps are usually too narrow, and its spin splittings have had only one test against measurement (Sakano et al., arXiv:1205.3005)."}, "notes": ["The bands, and so the gap, were made self-consistent with spin–orbit coupling, with no atom moved.", "The crystal has an inversion, which with time reversal keeps every level twofold, so no band's spins are split.", "Coordinates of k are in the reciprocal axes of the conventional cell.", "The remaining notes are on the crystal's structure and ground state.", "In a crystal of molecules, the gap in r²SCAN+rVV10 was typically 35 to 45% narrower than by G₀W₀ in our tests."], "structure": {"cell": {"a": 7.476, "b": 7.639, "c": 9.391, "alpha": 101.61, "beta": 110.32, "gamma": 95.86}, "sites": [["C", "2i", -0.0003, -0.0017, 0.2073], ["C", "2i", 0.0494, 0.1732, 0.1974], ["C", "2i", 0.0941, 0.3584, 0.7651], ["C", "2i", 0.1014, 0.9457, 0.3451], ["C", "2i", 0.1734, 0.7269, 0.5017], ["C", "2i", 0.2473, 0.0826, 0.4663], ["C", "2i", 0.2815, 0.2539, 0.4437], ["C", "2i", 0.3232, 0.6071, 0.177], ["C", "2i", 0.3772, 0.7227, 0.1222], ["C", "2i", 0.4395, 0.8613, 0.0603], ["C", "2i", 0.4529, 0.0447, 0.1321], ["C", "2i", 0.4873, 0.8184, 0.9269], ["H", "2i", 0.0275, 0.7875, 0.9094], ["H", "2i", 0.0714, 0.3779, 0.8758], ["H", "2i", 0.1166, 0.0956, 0.8907], ["H", "2i", 0.0959, 0.4882, 0.7342], ["H", "2i", 0.1283, 0.5826, 0.4868], ["H", "2i", 0.153, 0.8046, 0.6046], ["H", "2i", 0.2357, 0.319, 0.7834], ["H", "2i", 0.2749, 0.5052, 0.2279], ["H", "2i", 0.3284, 0.7516, 0.5226], ["H", "2i", 0.3315, 0.057, 0.5772], ["H", "2i", 0.392, 0.3592, 0.5382], ["H", "2i", 0.4143, 0.0776, 0.234], ["H", "2i", 0.4788, 0.6771, 0.8716], ["N", "2i", 0.0614, 0.7755, 0.3599], ["N", "2i", 0.1878, 0.303, 0.3119]], "relaxed_in": "r²SCAN+rVV10", "starting_structure": "a measured one from the Crystallography Open Database"}, "values": {"r²SCAN_gap_without_the_coupling_eV": 2.69, "r²SCAN_gap_with_the_coupling_eV": 2.69, "valence_top_at": "near k = (0.42, −0.25, 0)", "conduction_bottom_at": "zone-boundary point k = (0.5, 0, 0)", "valence_spin_splitting_meV": 0, "valence_spin_splitting_coefficient_α_eV_Å": 0, "conduction_spin_splitting_meV": 0, "conduction_spin_splitting_coefficient_α_eV_Å": 0}, "ground_state": {"method": "r²SCAN+rVV10", "program": "dft", "energy_above_hull_meV_per_atom": 234, "magnetic_order": "none"}, "notes_on_the_results": {"notes": ["Without the coupling, neither edge is a threefold level that lies clear of the other bands, so no split-off energy is given.", "The remaining notes are on the crystal's structure and ground state.", "Its volume ends 7% smaller than in the measured structure from which it began. The calculation leaves out thermal and zero-point expansion."]}, "run_times": {"this_property": ["r²SCAN single point, 2 runs (54 atoms): 8 s (3×3×3 k-mesh) and 11 s (96 k-points) on 16 vCPUs.", "r²SCAN single point with band energies, 3 runs (54 atoms, 3×3×3 k-mesh): from 12 s (bands at 15 k-points) to 35 s (bands at 108 k-points) on 16 vCPUs (Intel Xeon), summing to 71 s.", "r²SCAN+SOC single point with band energies (54 atoms, 3×3×3 k-mesh, with a search for the band edges over many further k-points): 36 s on 16 vCPUs (Intel Xeon).", "Together these used 34 vCPU-minutes."]}}